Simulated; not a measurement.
{"formula": "Ce4PAt5", "space_group": "C2/m", "property": "band gap", "method": {"name": "HSE06, without phonons or spin–orbit coupling", "program": "dft", "known_error": "In our tests HSE06 left no gap in two magnets that are measured to have one of about 1 eV or more."}, "notes": ["The calculation keeps the crystal's symmetry, so it could miss a gap that needs orbitals or charges to order, or atoms to pair.", "The remaining notes are on the crystal's structure and ground state.", "Nearly all the compounds of At from which the hull is built are copies of like elements' compounds, so a missing competing phase is likelier than usual.", "r²SCAN leaves the 4f electron of trivalent Ce at the Fermi level, which can make an insulator a metal. A partly filled 4f shell has several states in r²SCAN, and a calculation can end in one that is up to 0.1 eV per atom above the lowest. Spin–orbit coupling, left out unless a result names it, is strong in At. In our r²SCAN tests it raised four astatides' formation energies by 0.2 eV per At atom, lowered KAtF₄'s by as much, and narrowed the astatides' gaps by up to 0.9 eV.", "r²SCAN+rVV10 can give a metal moments that are too large, or that the real one lacks, and can choose the wrong order."], "caution": "The crystal's structure or ground state is in some doubt; see the notes after the results.", "values": {"band_gap_eV": 0.0}, "structure": {"cell": {"a": 19.739, "b": 4.285, "c": 9.185, "beta": 103.42}, "sites": [["Ce", "4i", 0.1458, 0, 0.0719], ["Ce", "4i", 0.5001, 0, 0.206], ["P", "2a", 0, 0, 0], ["At", "2c", 0, 0, 0.5], ["At", "4i", 0.3282, 0, 0.1895], ["At", "4i", 0.3303, 0, 0.6481]], "relaxed_in": "r²SCAN+rVV10", "starting_structure": "a guess, made by putting other elements into another crystal's structure, with its cell estimated from like compounds, by learned potentials and a fit to DFT's volumes"}, "ground_state": {"method": "r²SCAN+rVV10", "program": "dft", "energy_above_hull_meV_per_atom": 0, "band_gap_eV": 0.0, "magnetic_order": "antiferromagnetic", "kind_of_order_is_decided_in_this_method": false}, "notes_on_the_results": {"notes": ["The remaining notes are on the crystal's structure and ground state.", "The magnetic order is undecided, since the lowest states are too close to rank with confidence."]}, "run_times": {"this_property": ["HSE06 single point with band energies, with its SCF unconverged, 2 runs (20 atoms, 12 k-points, bands at 12 k-points, spin-polarised): 5.9 to 10 min each on 32 vCPUs (Intel Xeon).", "PBEsol+U single point, with its SCF unconverged, 2 runs (20 atoms, 6 k-points, spin-polarised): 4.1 to 20 min each on 16 vCPUs.", "PBEsol+U single point (20 atoms, 6 k-points, spin-polarised): 21 min on 16 vCPUs (Intel Xeon).", "PBEsol+U single point (20 atoms, 6 k-points, spin-polarised): 1.8 min on 4 vCPUs (Intel Xeon).", "PBEsol+U search for the lowest filling of the orbitals (20 atoms, 6 k-points, spin-polarised, light settings): 4.8 min on 4 vCPUs (Intel Xeon).", "HSE06 single point with band energies (20 atoms, 12 k-points, bands at 12 k-points, spin-polarised): 63 min on 32 vCPUs (Intel Xeon).", "Together these used 55 vCPU-hours."]}}